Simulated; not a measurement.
{"formula": "ZnAl", "space_group": "R-3m", "property": "orbital make-up of the electronic states", "method": {"name": "r²SCAN, with Löwdin's projections of the states", "program": "our DFT code", "known_error": "In our tests on 61 crystals, our DFT code and VASP agreed within 0.05 eV on a centre and 1 point on a share nine times in ten, but another choice of orbitals often changes a share by 10 to 60% of itself, and typically moves a centre by 0.1 eV, or by 0.3 for an early metal's d and 0.7 for a metal's p."}, "notes": ["Our DFT code projects the states on free atoms' orbitals, made orthogonal by Löwdin's method, and our own script averages over energy, so counts and shares are approximate.", "A shell's centre is the mean energy of the middle 80% of its filled states, over all its element's atoms, and its marks are the means around their 10% and 90% points. Its count includes its share of the bonds, so a formally empty shell has one too.", "In our tests against measurement (in arXiv:1505.05245 and arXiv:2007.11150), r²SCAN put the d states of Zn and Cd 1.6 to 3.2 eV too high.", "Energies are from the Fermi level, and states are counted down to −17 eV. A shell may have gaps between its marks, so its centre is a mean and needn't be a level. Weight in a distant band can pull a mark far out, and the centre too.", "Densities of states are of both spins, and are converged to about 5%, except beside narrow peaks and in dips. Those at the Fermi level are averaged over about 0.1 eV, so beside a steep edge they take in its tail."], "caution": "Some of these results are doubtful; see the notes after them.", "values": {"filled_shells": {"Zn 3d": {"electrons_per_atom": 10.0, "centre_eV": -7.94, "lower_mark_eV": -8.5, "upper_mark_eV": -7.4}, "Al 3p": {"electrons_per_atom": 2.4, "centre_eV": -4.61, "lower_mark_eV": -9.1, "upper_mark_eV": -0.9}}, "states_at_the_fermi_level_per_eV_per_atom": 0.29, "mean_states_per_eV_per_atom_in_ranges_from_the_fermi_level": {"−1.5 to 0 eV": 0.29, "−0.3 to 0 eV": 0.3, "0 to 0.3 eV": 0.31, "0 to 1.5 eV": 0.34}, "shares_at_the_fermi_level_percent": {"Al 3p": 42, "Zn 3d": 2, "the rest": 56}, "states_at_the_fermi_level_per_eV_per_atom_of_its_element": {"Zn 3d": 0.009, "Al 3p": 0.24}}, "structure": {"cell": {"a": 2.806, "c": 26.819}, "sites": [["Zn", "6c", 0, 0, 0.1263], ["Al", "6c", 0, 0, 0.3762]], "relaxed_in": "r²SCAN", "starting_structure": "a calculated one from the Alexandria database"}, "ground_state": {"method": "r²SCAN", "program": "our DFT code", "energy_above_hull_meV_per_atom": 24, "magnetic_order": "none"}, "notes_on_the_results": {"notes": ["Within 1.5 eV of the Fermi level the density of states, per eV and atom and averaged over about 0.1 eV, is highest (0.39) at +1.45 eV. Within 1.5 eV of the Fermi level it is lowest (0.28) at −1.45 eV.", "The rest of the states lies in shells that aren't named, such as most elements' outer s, or in no orbital, as between the atoms. At the Fermi level it is so large that the named shells are a poor description. Most metals' empty p shells aren't projected on, so their neighbours' counts and shares take in part of that weight.", "The remaining notes are on the crystal's structure and ground state.", "Learned potentials relaxed some other structures of this formula and put them higher, and DFT didn't calculate them, so one may still be lower."]}, "run_times": {"this_property": ["Our DFT code, r²SCAN single point with density of states (4 atoms, 15×15×15 k-mesh, 27×27×27 k-mesh for the density of states): 14 s on 16 vCPUs (AMD EPYC)."]}}